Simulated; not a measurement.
{"formula": "MgC2", "space_group": "P4_2/mnm", "property": "large polarons", "method": {"name": "r²SCAN, by Fröhlich's model and Feynman's solution of it, from the band masses, the Born charges and the vibrations at Γ", "program": "dft", "known_error": "In our tests on six simple semiconductors and halides, the electrons' coupling lay within 20% of the value that follows from measurements in five (listed by Devreese, arXiv:cond-mat/0004497) and was half of it in CuCl (whose measured phonon we took from memory), and holes, edges of d or f bands and compounds of Pb, Bi or Po weren't tested."}, "notes": ["The remaining notes are on the crystal's structure and ground state.", "The gap in r²SCAN is typically 20 to 30% too narrow, by our tests."], "caution": "Some of these results are doubtful; see the notes after them.", "structure": {"cell": {"a": 3.936, "c": 4.935}, "sites": [["Mg", "2a", 0, 0, 0], ["C", "4f", 0.3882, 0.3882, 0]], "relaxed_in": "r²SCAN", "starting_structure": "a calculated one from the Materials Project"}, "values": {"electron_frohlich_coupling": null, "electron_polaron_binding_meV": null, "electron_polaron_mass_m_e": null, "hole_frohlich_coupling": null, "hole_polaron_binding_meV": null, "hole_polaron_mass_m_e": null, "mean_longitudinal_polar_phonon_meV": null}, "ground_state": {"method": "r²SCAN", "program": "dft", "energy_above_hull_meV_per_atom": 310, "magnetic_order": "none"}, "notes_on_the_results": {"notes": ["A vibration at Γ is imaginary, at 110i cm⁻¹, so the crystal would distort. That vibration's kinetic energy is 66% Mg and 34% C. The model can't be solved with that vibration. ε∞, which doesn't depend on the vibrations, is 3.91."]}, "run_times": {"this_property": ["r²SCAN DFPT Γ-point phonons, permittivity and Born charges with their ground state (6 atoms, 108 k-points, further k-points of its own for the field's response): 18 s on 4 vCPUs (AMD EPYC).", "r²SCAN single point with band energies, 5 runs (6 atoms, 108 k-points): from 4 s (bands at 6 k-points) to 5 s (bands at 7 k-points) on 4 vCPUs (AMD EPYC), summing to 24 s.", "Together these used 2.8 vCPU-minutes."]}}